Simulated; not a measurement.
{"formula": "CoRuGaSi", "space_group": "F-43m", "property": "orbital make-up of the electronic states", "method": {"name": "r²SCAN, with Löwdin's projections of the states", "program": "our DFT code", "known_error": "In our tests on 61 crystals, our DFT code and VASP agreed within 0.05 eV on a centre and 1 point on a share nine times in ten, but another choice of orbitals often changes a share by 10 to 60% of itself, and typically moves a centre by 0.1 eV, or by 0.3 for an early metal's d and 0.7 for a metal's p."}, "notes": ["Our DFT code projects the states on free atoms' orbitals, made orthogonal by Löwdin's method, and our own script averages over energy, so counts and shares are approximate.", "A shell's centre is the mean energy of the middle 80% of its filled states, over all its element's atoms, and its marks are the means around their 10% and 90% points. Its count includes its share of the bonds, so a formally empty shell has one too.", "Energies are from the Fermi level, and states are counted down to −12 eV, or −17 for Ga 4s, Ga 4p and Si 3p. A shell may have gaps between its marks, so its centre is a mean and needn't be a level. Weight in a distant band can pull a mark far out, and the centre too.", "Densities of states are of both spins, and are converged to about 5%, except beside narrow peaks and in dips. Those at the Fermi level are averaged over about 0.1 eV, so beside a steep edge they take in its tail.", "The rest of the states lies in shells that aren't named, such as most elements' outer s, or in no orbital, as between the atoms. Most metals' empty p shells aren't projected on, so their neighbours' counts and shares take in part of that weight.", "The remaining notes are on the crystal's structure and ground state.", "r²SCAN puts the magnetic metals Cr, Fe and Co too low in energy beside many of their compounds, so one that has been made can seem unstable, most of all where that element is among its competing phases.", "r²SCAN can give a metal moments that are too large, or that the real one lacks, and can choose the wrong order."], "values": {"filled_shells": {"Co 3d": {"electrons_per_atom": 8.0, "centre_eV": -2.24, "lower_mark_eV": -4.5, "upper_mark_eV": -1.1}, "Ru 4d": {"electrons_per_atom": 7.6, "centre_eV": -3.28, "lower_mark_eV": -6.7, "upper_mark_eV": -1.2}, "Ga 4s": {"electrons_per_atom": 1.0, "centre_eV": -8.56, "lower_mark_eV": -11.4, "upper_mark_eV": -4.8}, "Ga 4p": {"electrons_per_atom": 2.2, "centre_eV": -5.29, "lower_mark_eV": -10.4, "upper_mark_eV": -1.7}, "Si 3p": {"electrons_per_atom": 2.7, "centre_eV": -5.35, "lower_mark_eV": -8.9, "upper_mark_eV": -2.1}}, "states_at_the_fermi_level_per_eV_per_atom": 0.28, "mean_states_per_eV_per_atom_in_ranges_from_the_fermi_level": {"−1.5 to 0 eV": 0.61, "−0.3 to 0 eV": 0.23, "0 to 0.3 eV": 0.32, "0 to 1.5 eV": 0.52}, "shares_at_the_fermi_level_percent": {"Ru 4d": 35, "Co 3d": 32, "Si 3p": 9, "Ga 4p": 8, "Ga 4s": 4, "the rest": 12}, "states_at_the_fermi_level_per_eV_per_atom_of_its_element": {"Co 3d": 0.36, "Ru 4d": 0.39, "Ga 4s": 0.047, "Ga 4p": 0.094, "Si 3p": 0.1}}, "structure": {"cell": {"a": 5.775}, "sites": [["Co", "4a", 0, 0, 0], ["Ru", "4b", 0.5, 0.5, 0.5], ["Ga", "4c", 0.25, 0.25, 0.25], ["Si", "4d", 0.75, 0.75, 0.75]], "relaxed_in": "r²SCAN", "starting_structure": "a calculated one from the Alexandria database"}, "ground_state": {"method": "r²SCAN", "program": "our DFT code", "energy_above_hull_meV_per_atom": 105, "magnetic_order": "antiferromagnetic"}, "notes_on_the_results": {"notes": ["Within 1.5 eV of the Fermi level the density of states, per eV and atom and averaged over about 0.1 eV, is highest (1.40) at −1.35 eV. Within 1.5 eV of the Fermi level it is lowest (0.19) at −0.25 eV."]}, "run_times": {"this_property": ["Our DFT code, r²SCAN single point with density of states (8 atoms, 486 k-points, 3,072-point k-mesh for the density of states, spin-polarised): 46 s on 16 vCPUs (AMD EPYC)."]}}